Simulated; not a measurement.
{"material": "Al0.67Sc0.33N with B on 12.5% of the cation sites, stress-free", "series": ["Wurtzites with 6 B on cation sites, in a cell of 48 formula units, stress-free: the host changes", "Al0.67Sc0.33N with n B on cation sites, in a cell of 48 formula units, stress-free: the number n changes", "Al0.67Sc0.33N with 6 X on cation sites, in a cell of 48 formula units, stress-free: the element X changes"], "method": "Plane-wave PAW DFT in our DFT code, with static nuclei, in a neutral periodic cell of 48 formula units, Al26Sc16B6N48. Structures were searched with the learned potential PET-MAD, which also proposed the steps, and relaxed on r²SCAN+rVV10's forces at the k-point (¼, ¼, ¼). Values in r²SCAN, PBEsol and LDA are each relaxed again in that functional, on its own lattice, and HSE06's are single points on the r²SCAN+rVV10 structures. Energies, gaps and charges are taken on four k-points that include Γ, after a search for lower electronic states, which also tries spin in the main method, and in the others if the gap is narrow. A gap is between the last filled and the first empty level there, a defect's included. The smooth cutoff is centred at 570 eV, or 510 eV in HSE06. The cell's size and c/a are free, and it keeps its hexagonal or cubic shape. The cations are in one fixed quasi-random arrangement. Coordinations are Hoppe's effective ones, with their weighted bond lengths. The layered structure is the wurtzite's own cell, relaxed with each column's mean buckling held at zero, so it needn't be a minimum. Rock salt and zinc blende have a quasi-random arrangement of their own. Two cells' levels are lined up by the mean electrostatic potential at their N atoms. There is no vibrational, surface or interface energy.", "known_errors": ["The checks against measurements give mean differences, for r²SCAN+rVV10 unless another method is named. Our marks were set beforehand. A value's is in brackets, and changes between compositions or stresses have to be within 50% of their size, with 80% going the right way.", "The lattice constant a, against AlScN and GaScN films: 0.8% off on 13 values (mark 1%); the changes are 31% off; 9 of 9 go the right way. This met our marks.", "The ratio c/a, against AlScN, AlBN, GaScN and ZnMgO films: 0.9% off on 20 values (mark 1.5%); the changes are 33% off; 12 of 12 go the right way. This met our marks.", "The HSE06 gap, against AlScN, AlBN, AlYN and ZnMgO films: 12% off on 13 values (mark 10%); the changes are 39% off; 7 of 8 go the right way. This missed our marks.", "The dopant's share past which rock salt is lower than wurtzite, against where it first appears in films: 33% off on 4 values (mark 25%). This missed our marks. It's 49% against 35 to 40% in AlScN, 37% against 58% in ZnMgO, and 19% against 30% in AlCrN.", "Other dopants weren't checked, nor the effects of vacancies or strain.", "VASP's r²SCAN+rVV10 differs by 1% on 7 energies (of 339 meV per formula unit on average).", "In undoped crystals, on 33 energies (of 350 meV per formula unit on average), the differences from the RPA are 3% for r²SCAN+rVV10, 5% for r²SCAN, 9% for PBEsol, 6% for LDA and 4% for HSE06.", "A doped cell's stress-free phases are searched twice, the second time harder. So a lower form may remain.", "Another quasi-random arrangement of the dopants changed 36 energies between phases by 5% on average, and 27 meV per formula unit at most."], "energy_over_the_wurtzite_phase_meV_per_formula_unit": {"layered hexagonal (held flat)": {"r²SCAN+rVV10": 210.2, "r²SCAN": 215.1, "PBEsol": 183.0, "LDA": 181.7, "HSE06": 216.1, "methods_agree_on_the_sign": "yes"}, "rock salt": {"r²SCAN+rVV10": 133.4, "r²SCAN": 168.4, "PBEsol": 73.7, "LDA": 55.5, "HSE06": 143.4, "methods_agree_on_the_sign": "yes"}, "zinc blende": {"r²SCAN+rVV10": 146.6, "r²SCAN": 148.0, "PBEsol": 131.3, "LDA": 133.3, "HSE06": 152.6, "methods_agree_on_the_sign": "yes"}}, "lowest_of_these": {"r²SCAN+rVV10": "wurtzite", "r²SCAN": "wurtzite", "PBEsol": "wurtzite", "LDA": "wurtzite", "HSE06": "wurtzite"}, "changes": {"from": "AlN with Sc on 33.3% of the cation sites, stress-free", "the layered hexagonal (held flat) phase's energy over the wurtzite phase's, in meV per formula unit": {"r²SCAN+rVV10": 134.6, "r²SCAN": 128.8, "PBEsol": 142.3, "LDA": 150.7, "HSE06": 142.0, "methods_agree_on_the_sign": "yes"}, "the rock salt phase's energy over the wurtzite phase's, in meV per formula unit": {"r²SCAN+rVV10": 31.5, "r²SCAN": 21.0, "PBEsol": 47.3, "LDA": 52.2, "HSE06": 34.4, "methods_agree_on_the_sign": "yes"}, "the zinc blende phase's energy over the wurtzite phase's, in meV per formula unit": {"r²SCAN+rVV10": 43.0, "r²SCAN": 45.9, "PBEsol": 32.4, "LDA": 30.1, "HSE06": 45.7, "methods_agree_on_the_sign": "yes"}, "the wurtzite phase's gap, in eV": {"r²SCAN+rVV10": -1.12, "r²SCAN": -1.16, "PBEsol": -1.0, "LDA": -1.0, "HSE06": -1.15, "methods_agree_on_the_sign": "yes"}, "the wurtzite phase's last filled and first empty levels, in eV": {"HSE06": [0.72, -0.43]}}, "phases": {"wurtzite": {"search": "PET-MAD relaxed 59 starts, of which 21 kept this phase, and r²SCAN+rVV10 refined 2.", "r²SCAN+rVV10": {"a_A": 3.239, "c_A": 4.891, "c_over_a": 1.51, "mean_u": 0.4077, "least_and_most_buckling_of_a_column_A": [-0.13, 0.79], "volume_per_cation_site_A3": 22.22, "by_element": {"Al": {"coordination": 4.0, "bond_A": 1.899, "bader_charge_e": 2.49}, "Sc": {"coordination": 4.1, "bond_A": 2.096, "bader_charge_e": 1.89}, "B": {"coordination": 2.9, "bond_A": 1.501, "bader_charge_e": 2.25}, "N": {"coordination": 2.9, "bond_A": 1.796, "bader_charge_e": -2.26}}}, "r²SCAN": {"a_A": 3.241, "c_A": 4.913}, "PBEsol": {"a_A": 3.245, "c_A": 4.863}, "LDA": {"a_A": 3.224, "c_A": 4.799}, "gap_eV": {"r²SCAN+rVV10": 2.58, "r²SCAN": 2.59, "PBEsol": 2.19, "LDA": 2.14, "HSE06": 3.43}}, "layered hexagonal (held flat)": {"r²SCAN+rVV10": {"a_A": 3.359, "c_A": 4.462, "c_over_a": 1.328, "mean_u": 0.5, "least_and_most_buckling_of_a_column_A": [0.0, 0.0], "volume_per_cation_site_A3": 21.8, "by_element": {"Al": {"coordination": 4.0, "bond_A": 1.932, "bader_charge_e": 2.51}, "Sc": {"coordination": 4.5, "bond_A": 2.106, "bader_charge_e": 1.88}, "B": {"coordination": 2.2, "bond_A": 1.422, "bader_charge_e": 2.21}, "N": {"coordination": 3.1, "bond_A": 1.825, "bader_charge_e": -2.26}}}, "r²SCAN": {"a_A": 3.364, "c_A": 4.485}, "PBEsol": {"a_A": 3.367, "c_A": 4.408}, "LDA": {"a_A": 3.34, "c_A": 4.357}, "gap_eV": {"r²SCAN+rVV10": 1.97, "r²SCAN": 2.0, "PBEsol": 1.62, "LDA": 1.53, "HSE06": 2.79}, "last_filled_and_first_empty_levels'_shifts_from_the_wurtzite_phase_eV": {"HSE06": [0.71, 0.07]}}, "rock salt": {"search": "PET-MAD relaxed 51 starts, of which 51 kept this phase, and r²SCAN+rVV10 refined 2.", "r²SCAN+rVV10": {"a_A": 4.229, "volume_per_cation_site_A3": 18.91, "by_element": {"Al": {"coordination": 5.4, "bond_A": 2.044, "bader_charge_e": 2.52}, "Sc": {"coordination": 5.7, "bond_A": 2.17, "bader_charge_e": 1.9}, "B": {"coordination": 2.9, "bond_A": 1.493, "bader_charge_e": 2.23}, "N": {"coordination": 3.8, "bond_A": 1.873, "bader_charge_e": -2.28}}}, "r²SCAN": {"a_A": 4.238}, "PBEsol": {"a_A": 4.224}, "LDA": {"a_A": 4.188}, "gap_eV": {"r²SCAN+rVV10": 2.12, "r²SCAN": 2.16, "PBEsol": 1.66, "LDA": 1.59, "HSE06": 2.94}, "last_filled_and_first_empty_levels'_shifts_from_the_wurtzite_phase_eV": {"HSE06": [0.3, -0.19]}}, "zinc blende": {"search": "PET-MAD relaxed 67 starts, of which 67 kept this phase, and r²SCAN+rVV10 refined 4.", "r²SCAN+rVV10": {"a_A": 4.46, "volume_per_cation_site_A3": 22.17, "by_element": {"Al": {"coordination": 4.0, "bond_A": 1.902, "bader_charge_e": 2.48}, "Sc": {"coordination": 4.0, "bond_A": 2.073, "bader_charge_e": 1.86}, "B": {"coordination": 3.4, "bond_A": 1.583, "bader_charge_e": 2.2}, "N": {"coordination": 3.2, "bond_A": 1.837, "bader_charge_e": -2.24}}}, "r²SCAN": {"a_A": 4.467}, "PBEsol": {"a_A": 4.459}, "LDA": {"a_A": 4.422}, "gap_eV": {"r²SCAN+rVV10": 2.18, "r²SCAN": 2.2, "PBEsol": 1.79, "LDA": 1.79, "HSE06": 2.91}, "last_filled_and_first_empty_levels'_shifts_from_the_wurtzite_phase_eV": {"HSE06": [0.26, -0.26]}}}, "r²SCAN+rVV10_structure_of_the_wurtzite_phase": {"cell_A": [[9.717, 0.0, 0.0], [0.0, 11.22, 0.0], [0.0, 0.0, 9.781]], "fractional_positions": {"Al": "0.0046 0.0109 0.9995; 0.1744 0.2448 0.0099; 0.0086 0.1682 0.2594; 0.0044 0.0191 0.5090; 0.9939 0.1847 0.7529; 0.1608 0.9279 0.2545; 0.9859 0.4912 0.5177; 0.0000 0.6684 0.7215; 0.1660 0.9270 0.7533; 0.3397 0.1677 0.2749; 0.5113 0.4087 0.2623; 0.5211 0.2469 0.5049; 0.3378 0.4996 0.0228; 0.5012 0.7429 0.0062; 0.5187 0.9174 0.2615; 0.5171 0.7443 0.5167; 0.5099 0.9070 0.7508; 0.8418 0.2443 0.0001; 0.6795 0.1628 0.2579; 0.6833 0.9987 0.5058; 0.8317 0.2569 0.5065; 0.6746 0.1625 0.7538; 0.8518 0.9240 0.2684; 0.6850 0.4917 0.5169; 0.6697 0.6499 0.7663; 0.8441 0.9196 0.7378", "Sc": "0.1518 0.4181 0.2235; 0.0062 0.4879 0.9309; 0.1544 0.7530 0.9992; 0.1353 0.7560 0.4821; 0.3428 0.0045 0.9947; 0.5075 0.2577 0.9990; 0.3464 0.9921 0.4903; 0.3236 0.1768 0.7132; 0.5029 0.4191 0.7460; 0.3384 0.6761 0.2522; 0.3264 0.4818 0.4755; 0.3184 0.6585 0.7373; 0.6805 0.9942 0.9962; 0.8339 0.4269 0.2309; 0.8351 0.7461 0.9885; 0.6928 0.6724 0.2622", "B": "0.1031 0.2821 0.5164; 0.1631 0.4178 0.6964; 0.9964 0.6838 0.2142; 0.7906 0.3871 0.7792; 0.6147 0.5228 0.0271; 0.8190 0.6987 0.5535", "N": "0.0034 0.0094 0.1949; 0.1760 0.2295 0.2016; 0.0080 0.1878 0.4582; 0.1304 0.3967 0.4444; 0.0072 0.0192 0.6996; 0.1335 0.2827 0.6670; 0.0088 0.1743 0.9436; 0.1820 0.4099 0.0017; 0.9869 0.5531 0.1977; 0.1358 0.7518 0.2262; 0.9551 0.6552 0.5175; 0.1527 0.9328 0.4438; 0.0440 0.4967 0.7083; 0.1555 0.7675 0.7002; 0.9977 0.6661 0.9141; 0.1618 0.9291 0.9474; 0.3445 0.9958 0.2231; 0.5095 0.2452 0.2136; 0.3564 0.1727 0.4679; 0.5264 0.4126 0.4588; 0.3424 0.9882 0.7074; 0.5197 0.2462 0.7017; 0.3297 0.1788 0.9314; 0.5089 0.4437 0.9635; 0.3461 0.4924 0.2305; 0.5189 0.7602 0.1990; 0.3414 0.6711 0.4688; 0.5322 0.9017 0.4541; 0.3044 0.4659 0.6909; 0.5121 0.7367 0.7079; 0.3356 0.6604 0.9734; 0.5100 0.8969 0.9418; 0.6803 0.9988 0.2098; 0.8444 0.2429 0.1934; 0.6807 0.1651 0.4522; 0.8330 0.4143 0.4448; 0.6735 0.9989 0.7027; 0.8242 0.2662 0.7028; 0.6814 0.1676 0.9443; 0.8253 0.3946 0.9221; 0.6478 0.5023 0.1745; 0.8713 0.7618 0.2012; 0.6885 0.6597 0.4807; 0.8501 0.9390 0.4560; 0.7044 0.4855 0.7089; 0.8179 0.7472 0.6999; 0.6519 0.6399 0.9617; 0.8584 0.9201 0.9310"}}, "run_times": ["one phase's search with PET-MAD, and its r²SCAN+rVV10 relaxations in our DFT code, 6 runs (96 atoms): 144 to 524 s each on 8 vCPUs (AMD EPYC).", "one route's r²SCAN+rVV10 relaxations and elastic bands in our DFT code, with starts and steps from PET-MAD (96 atoms): 911 s on 8 vCPUs (AMD EPYC).", "r²SCAN+rVV10 single points in our DFT code, with a search for lower electronic states and Bader charges (96 atoms): 470 s on 16 vCPUs (AMD EPYC).", "the phases, bands and saddle relaxed again in r²SCAN, in our DFT code, with steps from PET-MAD (96 atoms): 840 s on 8 vCPUs (AMD EPYC).", "r²SCAN single points in our DFT code, with a search for lower electronic states (96 atoms): 166 s on 16 vCPUs (AMD EPYC).", "the phases, bands and saddle relaxed again in PBEsol, in our DFT code, with steps from PET-MAD (96 atoms): 921 s on 8 vCPUs (AMD EPYC).", "PBEsol single points in our DFT code, with a search for lower electronic states (96 atoms): 54 s on 16 vCPUs (AMD EPYC).", "the phases, bands and saddle relaxed again in LDA, in our DFT code, with steps from PET-MAD (96 atoms): 1,026 s on 8 vCPUs (AMD EPYC).", "LDA single points in our DFT code, with a search for lower electronic states (96 atoms): 37 s on 16 vCPUs (AMD EPYC).", "HSE06 single points in our DFT code, with a search for lower electronic states (96 atoms): 38 s on one H200."]}